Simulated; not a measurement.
{"formula": "Sr2HgAsP", "space_group": "Cmc2_1", "property": "Bader charges", "method": {"name": "r²SCAN+rVV10, with Bader's analysis of the density", "program": "our DFT code", "known_error": "In our tests on over 100 crystals, our DFT code's and VASP's mean charges of an element differed by 0.01 e in the median, and by about 0.3 e at most, in perchlorates, where our DFT code's match a calculation with all the electrons."}, "notes": ["A Bader charge is not an oxidation state: in a salt it's usually smaller, and in an alloy it also counts how the atoms share the space.", "Our own script averages the atoms' charges, and gives any maximum of the density on a bond between two like atoms of a non-metal or metalloid to those atoms.", "The values leave out spin–orbit coupling.", "The remaining notes are on the crystal's structure and ground state.", "Without spin–orbit coupling, a narrow gap in r²SCAN+rVV10 of a compound of Sb, Te, Hg or Tl can be too wide as well as too narrow."], "structure": {"cell": {"a": 4.379, "b": 16.557, "c": 7.584}, "sites": [["Sr", "4a", 0, 0.0347, 0], ["Sr", "4a", 0, 0.207, 0.3564], ["Hg", "4a", 0, 0.4016, 0.161], ["As", "4a", 0, 0.4331, 0.7929], ["P", "4a", 0, 0.1745, 0.7515]], "relaxed_in": "r²SCAN+rVV10", "starting_structure": "a calculated one from the Open Quantum Materials Database"}, "values": {"mean_charges_e": {"Sr": 1.43, "Hg": -0.17, "As": -1.4, "P": -1.28}, "mean_basin_volumes_Å3": {"Sr": 20.1, "Hg": 26.6, "As": 35.8, "P": 34.8}}, "ground_state": {"method": "r²SCAN+rVV10", "program": "our DFT code", "energy_above_hull_meV_per_atom": 0, "magnetic_order": "none"}, "run_times": {"this_property": ["Our DFT code, r²SCAN+rVV10 single point with Bader charges (10 atoms, 160 k-points): 79 s on 4 vCPUs (Intel Xeon)."]}}